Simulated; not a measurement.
{"case": "Si in place of Ga at the interface of Pt(311) on GaN(10-10)", "method": "The results below are calculated by density functional theory, and not measured. Each follows the name of its functional. The learned potential PET-MAD relaxed 81 starting structures. From its lowest and displacements of the best, r²SCAN in our DFT code (PAW, 500 eV, Gaussian smearing of 0.1 eV) relaxed 18 to 0.02 eV/Å on a shifted 4×3 k-mesh, and gave the listed sites' values on 7×5. The slab has a dipole correction. Its two ends are held, at the distance that PET-MAD's relaxation or else the clean cell gave, unless r²SCAN's stress across it was over 0.3 GPa and so reset that. HSE06, also in our DFT code, ran on the whole cell at r²SCAN's structures. Its value is its difference from r²SCAN on 4×3, added to r²SCAN's. Taking that on 2×2 instead moves the energies and shifts that are given by up to 0.01 eV. For 3 of HSE06's sites our DFT code warned that a state with a gap or unpaired electrons might lie lower, which wasn't pursued. Band edges are the bulk crystal's in the same functional, placed in the cell by the potential at its atoms. For the lower density, only each region's lowest site, and any undistorted rival of a distorted one, were relaxed again by r²SCAN in a wider cell, with spin where they had it and values on 3×3. The meshes leave a change of under about 0.03 eV between the densities unresolved. A site has spin only where a moment is given. Nothing has spin–orbit coupling.", "check_against_measurements": "Too few measurements were found to check this method on compounds: r²SCAN missed 5 measured shifts of the barrier, all but one by hydrogen at an unknown density, by 0.06 eV (root mean square), against 0.14 eV for guessing no change. At contacts on Si and Ge the same method failed its checks of both segregation energies and shifts. No measurement tested a segregation or partition energy at a contact on a compound, which site is lowest, the barriers themselves, or any value in HSE06 or at the lower density.", "numerical_checks": "In 24 cases at contacts, r²SCAN single points in VASP came within 0.08 eV of our DFT code's for one segregation energy each and any shift, and a finer k-mesh moved those by up to 0.04 eV. A longer search found no lower site for that energy but for a form of Se in Si that only a dense sheet can take. A slab thinner by a fifth moved four dopants' energies at one contact by up to 0.07 eV from the semiconductor's interior and 0.13 eV from the metal's.", "limits": "This is one ordered interface at 0 K, with one dopant atom in each cell. It has no steps, dislocations, vacancies, clusters or second phases, which can dominate a real sample, and nothing tests whether so much of the dopant would dissolve.", "interface": "Calculated figures here are r²SCAN's, unless another method is named. Pt (fcc, space group Fm-3m, with a = 3.94 Å before straining) is laid with its (311) face on GaN(10-10), and its [1 −2 −1] direction along the semiconductor's [1 −2 1 0]. The semiconductor has r²SCAN's own lattice, and the contact is strained to fit it, by −1.1% along that direction and −2.8% across it. That leaves it under a mean compression of 3.6 GPa, which a relaxed film lacks. That stress raises a dopant's energy inside the contact by about 0.11 eV for each 5 Å³ that it adds, and does the opposite for one that shrinks the crystal. This orientation was picked because it fits a small cell, and needn't be the one in which a real film grows. The GaN ends in a plane of 3 Ga and 3 N. The next plane has 1 Pt, and the one over it 4 Pt. At the interface, 1 Pt lies off the contact's own sites, and is counted with it. The bonds from the semiconductor to the contact, up to 1.2 times the sum of the covalent radii, are 4 Ga–Pt of 2.41 to 2.87 Å and 3 N–Pt of 2.08 to 2.10 Å. The contact lacks 1 Pt, whose site 2.3 Å over the boundary is empty. The slab has 23 Å of the semiconductor under 15 Å of the contact. The contact's far face is held on the strained crystal's sites, and is bare. Hydrogen closes every bond of the semiconductor's far face. The learned potential PET-MAD searched over where the contact begins and how the two lie, with single atoms of Pt added or removed, and r²SCAN relaxed 10 of its lowest structures. The lowest of those was taken. Short anneals with that potential then found no lower arrangement of the same atoms. The search may have missed a lower structure, and kept only abrupt ones, so any mixing or further reaction of the two crystals is left out. The structure wasn't compared with a measured one.", "definitions": "The segregation energy is that of the cell with Si on the lowest site found at the interface, less that with it on the lowest found in one side's interior, both in place of Ga. It is negative where the dopant prefers the interface, which reaches from about 4.0 Å under the boundary to 4.1 Å over it. The boundary is the height at which GaN, below, meets Pt. The energies in sites count from that lowest site at the interface. Every cell is neutral and has one dopant, so in an interior too the dopants form a sheet. Its carriers can pass to the other side, 1 to 2 nm away, so that reference isn't a bulk crystal's at a set Fermi level. The shift is the doped cell's barrier for electrons less the clean cell's, from the electrostatic potential at the deep atoms of each side, so that it includes any band bending in the first 1 to 2 nm. The barrier for holes changes by as much the other way. A barrier lies between the Fermi level and a band edge of bulk GaN, and is negative where the Fermi level is in that band. It wasn't tried in place of N or Pt or as an interstitial, where it may lie lower.", "warnings": ["Inside GaN the dopant trades some charge with Pt, which lowers that reference by an amount that depends on its depth and density.", "Some of these results are doubtful; see the notes after them."], "dopant_density_in_1e14_per_cm2": 2.02, "segregation_energy_eV": {"from the interior of GaN": {"r2SCAN": -1.84, "HSE06": -2.0}}, "electron_barrier_shift_eV": {"r2SCAN": -0.62, "HSE06": -0.68}, "lowest_site_at_the_interface": {"relaxed_in": "r2SCAN", "place": "the second atomic layer of GaN", "sort": "in place of Ga", "height_over_the_boundary_A": -2.0, "neighbours": "4 N at 1.75 to 1.79 Å", "replaces_atom": 101}, "barriers_eV": {"r2SCAN": {"clean": {"for electrons": 1.44, "for holes": 0.92}, "doped": {"for electrons": 0.82, "for holes": 1.54}}, "HSE06": {"clean": {"for electrons": 1.94, "for holes": 1.25}, "doped": {"for electrons": 1.26, "for holes": 1.93}}}, "at_a_lower_density_in_r2SCAN": {"dopant_density_in_1e14_per_cm2": 0.67, "segregation_energy_eV": {"from the interior of GaN": -1.05}, "electron_barrier_shift_eV": -0.2, "neighbours_at_the_interface": "4 N at 1.76 to 1.78 Å"}, "sites": [{"relaxed_in": "r2SCAN", "place": "the interior of GaN", "sort": "in place of Ga", "height_over_the_boundary_A": -12.9, "neighbours": "4 N at 1.78 to 1.80 Å", "replaces_atom": 55, "counts_as_the_interface": false, "energy_eV": {"r2SCAN": 1.84, "HSE06": 2.0}, "raises_the_upper_ends_levels_against_the_lowers_by_eV": {"r2SCAN": 2.34}}, {"relaxed_in": "r2SCAN", "place": "the sixth atomic layer of GaN", "sort": "in place of Ga", "height_over_the_boundary_A": -7.4, "neighbours": "4 N at 1.77 to 1.80 Å", "replaces_atom": 73, "counts_as_the_interface": false, "energy_eV": {"r2SCAN": 1.24}, "raises_the_upper_ends_levels_against_the_lowers_by_eV": {"r2SCAN": 1.82}}, {"relaxed_in": "r2SCAN", "place": "the third atomic layer of GaN", "sort": "in place of Ga", "height_over_the_boundary_A": -3.8, "neighbours": "4 N at 1.72 to 1.80 Å", "replaces_atom": 89, "counts_as_the_interface": true, "energy_eV": {"r2SCAN": 0.43, "HSE06": 0.43}, "electron_barrier_shift_eV": {"r2SCAN": -1.2, "HSE06": -1.31}}, {"relaxed_in": "r2SCAN", "place": "the second atomic layer of GaN", "sort": "in place of Ga", "height_over_the_boundary_A": -2.0, "neighbours": "4 N at 1.75 to 1.79 Å", "replaces_atom": 101, "counts_as_the_interface": true, "energy_eV": {"r2SCAN": 0.0, "HSE06": 0.0}, "electron_barrier_shift_eV": {"r2SCAN": -0.62, "HSE06": -0.68}}, {"relaxed_in": "r2SCAN", "place": "the second atomic layer of GaN", "sort": "in place of Ga", "height_over_the_boundary_A": -1.9, "neighbours": "4 N at 1.75 to 1.80 Å", "replaces_atom": 91, "counts_as_the_interface": true, "energy_eV": {"r2SCAN": 0.27}, "electron_barrier_shift_eV": {"r2SCAN": -0.66}}, {"relaxed_in": "r2SCAN", "place": "the first atomic layer of GaN", "sort": "in place of Ga", "height_over_the_boundary_A": -1.0, "neighbours": "3 N at 1.78 to 1.80 Å and 1 Pt at 2.26 Å", "replaces_atom": 113, "counts_as_the_interface": true, "energy_eV": {"r2SCAN": 0.41}, "electron_barrier_shift_eV": {"r2SCAN": -0.41}}], "change_in_an_electrons_potential_energy": {"about": "In r²SCAN, with the dopant on that lowest site: the median over the other atoms in slices of 4 Å, against the deep atoms of GaN.", "height_over_the_boundary_A": [-24, -22, -18, -14, -10, -6, -2, 2, 6, 10, 14], "eV": [0.0, 0.0, 0.0, 0.0, 0.0, 0.01, 0.13, 0.6, 0.62, 0.61, 0.62]}, "structures": {"about": "Cartesian positions in Å, both relaxed in r²SCAN. The doped one has the lowest site at the interface, and began from PET-MAD's relaxed structure. Atoms count from 1.", "cell": [[3.1829, 5.1839, 0.0], [-6.3657, 5.1839, 0.0], [0.0, 0.0, 54.2164]], "boundary_z": 32.01, "held_atoms": [1, 2, 3, 4, 17, 18, 19, 20, 33, 34, 35, 36, 49, 50, 51, 52, 53, 54, 141, 142, 149, 150, 157, 158, 165, 166], "clean": ["Ga 0.003 0.055 7.989", "N -3.180 8.450 8.123", "Ga -4.771 7.757 9.000", "N -4.771 5.823 8.976", "Ga -4.773 5.187 10.806", "N -1.590 8.416 10.818", "Ga -3.182 7.775 11.741", "N -3.182 5.823 11.734", "Ga -3.183 5.186 13.571", "N -3.183 3.232 13.575", "Ga -1.592 7.777 14.494", "N -1.592 5.824 14.492", "Ga -1.594 5.186 16.330", "N -1.594 3.233 16.331", "Ga -3.186 2.594 17.249", "N -0.002 5.825 17.249", "Ga 0.003 5.239 7.989", "N 0.003 3.266 8.123", "Ga -1.588 2.573 9.001", "N 1.595 5.823 8.976", "Ga 1.593 5.187 10.806", "N 1.593 3.232 10.818", "Ga 0.001 2.591 11.741", "N 0.001 0.639 11.734", "Ga -6.366 5.186 13.571", "N -3.183 8.416 13.575", "Ga -4.775 7.777 14.494", "N -4.775 5.824 14.492", "Ga -4.776 5.186 16.330", "N -1.594 8.417 16.331", "Ga -3.185 7.778 17.250", "N -3.185 5.825 17.249", "Ga -3.180 5.239 7.989", "N -3.180 3.266 8.123", "Ga -1.588 7.757 9.000", "N -1.588 5.823 8.976", "Ga -1.590 5.187 10.806", "N -1.590 3.232 10.818", "Ga -3.182 2.591 11.741", "N 0.001 5.823 11.734", "Ga 0.000 5.186 13.571", "N -0.001 3.233 13.575", "Ga -1.592 2.593 14.494", "N 1.591 5.824 14.492", "Ga 1.589 5.186 16.330", "N 1.589 3.233 16.331", "Ga -0.002 2.594 17.249", "N -0.002 0.641 17.249", "H 0.003 0.512 6.500", "H -3.180 8.093 7.168", "H 0.004 5.696 6.500", "H 0.003 2.909 7.168", "H -3.180 5.697 6.500", "H -3.180 2.909 7.168", "Ga -0.004 5.186 19.086", "N -0.004 3.233 19.086", "Ga -1.596 2.594 20.004", "N 1.587 5.825 20.005", "Ga 1.585 5.186 21.843", "N 1.585 3.233 21.843", "Ga -0.008 2.594 22.761", "N -0.009 0.641 22.765", "Ga 3.170 5.188 24.605", "N -3.191 8.418 24.598", "Ga -3.187 5.186 19.088", "N -3.187 3.233 19.087", "Ga -1.595 7.779 20.006", "N -1.595 5.826 20.006", "Ga -1.596 5.187 21.843", "N -1.597 3.234 21.841", "Ga -3.186 2.595 22.762", "N -0.005 5.826 22.762", "Ga -0.007 5.187 24.600", "N -0.011 3.234 24.596", "Ga -6.369 5.186 19.087", "N -3.187 8.417 19.087", "Ga -4.779 7.778 20.006", "N -4.778 5.825 20.008", "Ga -4.780 5.187 21.847", "N -1.596 8.418 21.845", "Ga -3.189 7.779 22.761", "N -3.186 5.826 22.764", "Ga -3.186 5.187 24.603", "N -3.184 3.234 24.599", "Ga 1.579 2.598 25.512", "N -4.782 5.829 25.510", "Ga -4.785 5.186 27.345", "N -1.593 8.418 27.337", "Ga -3.191 7.770 28.231", "N -3.190 5.826 28.246", "Ga -3.184 5.212 30.094", "N -3.186 3.259 30.089", "Ga -1.627 7.899 31.062", "N -1.657 5.940 31.061", "Ga -1.595 2.595 25.527", "N 1.576 5.827 25.530", "Ga 1.567 5.197 27.377", "N 1.577 3.245 27.344", "Ga 0.008 2.612 28.294", "N -0.010 0.662 28.254", "Ga -3.205 10.353 30.075", "N -3.207 8.422 30.034", "Ga -4.743 7.758 31.079", "N -4.803 5.825 30.945", "Ga -1.595 7.776 25.508", "N -1.592 5.822 25.527", "Ga -1.588 5.181 27.370", "N -1.593 3.229 27.372", "Ga -0.017 7.768 28.272", "N -0.019 5.814 28.350", "Ga -0.033 5.197 30.253", "N 0.025 3.252 30.167", "Ga -1.600 2.587 30.979", "N 1.622 5.834 31.016", "Pt 2.011 5.573 33.048", "Pt 0.577 2.207 34.222", "Pt 2.153 4.237 35.492", "Pt -5.792 6.114 36.656", "Pt -4.216 8.026 37.919", "Pt -1.785 3.054 33.333", "Pt -0.183 4.943 34.361", "Pt -1.847 1.635 35.580", "Pt -0.261 3.526 36.775", "Pt 1.338 5.441 37.948", "Pt -2.341 5.676 33.024", "Pt -1.047 7.704 34.253", "Pt -2.661 4.301 35.515", "Pt -1.091 6.170 36.737", "Pt -2.664 2.859 37.962", "Pt -4.751 4.704 32.700", "Pt -3.456 6.788 35.441", "Pt -1.843 8.773 36.655", "Pt -3.439 5.450 37.940", "Pt -3.514 8.194 33.199", "Pt -5.812 4.751 39.122", "Pt -4.232 6.637 40.386", "Pt -2.640 8.533 41.590", "Pt -4.232 5.237 42.849", "Pt -2.639 7.140 44.046", "Pt -4.255 3.844 45.312", "Pt -2.698 5.725 46.494", "Pt -1.103 7.622 47.716", "Pt -0.257 2.157 39.173", "Pt 1.342 4.051 40.374", "Pt -0.246 0.752 41.588", "Pt 1.346 2.649 42.826", "Pt -3.428 9.728 44.034", "Pt -5.047 6.437 45.300", "Pt -3.494 8.317 46.494", "Pt -5.081 5.030 47.716", "Pt -1.063 4.747 39.201", "Pt 0.533 6.641 40.410", "Pt -1.051 3.346 41.629", "Pt 0.549 5.241 42.846", "Pt -1.037 1.950 44.044", "Pt 0.526 3.844 45.300", "Pt 2.076 5.725 46.494", "Pt 0.489 2.438 47.716", "Pt -1.850 7.338 39.165", "Pt -3.448 4.044 40.408", "Pt -1.849 5.941 41.624", "Pt -0.257 7.830 42.865", "Pt -1.843 4.544 44.053", "Pt -0.274 6.433 45.310", "Pt -1.902 3.133 46.494", "Pt -0.307 5.030 47.716"], "doped": ["Ga 0.003 0.055 8.044", "N -3.180 8.450 8.178", "Ga -4.771 7.757 9.056", "N -4.771 5.823 9.031", "Ga -4.773 5.186 10.861", "N -1.591 8.415 10.874", "Ga -3.182 7.774 11.796", "N -3.182 5.821 11.789", "Ga -3.184 5.184 13.626", "N -3.184 3.230 13.630", "Ga -1.593 7.774 14.549", "N -1.593 5.821 14.548", "Ga -1.595 5.182 16.385", "N -1.595 3.229 16.386", "Ga -3.187 2.589 17.305", "N -0.004 5.820 17.305", "Ga 0.003 5.239 8.044", "N 0.003 3.266 8.178", "Ga -1.588 2.573 9.056", "N 1.595 5.823 9.031", "Ga 1.593 5.186 10.861", "N 1.592 3.231 10.874", "Ga 0.001 2.590 11.796", "N 0.001 0.638 11.789", "Ga -6.367 5.184 13.626", "N -3.184 8.414 13.630", "Ga -4.776 7.774 14.549", "N -4.775 5.821 14.548", "Ga -4.777 5.182 16.385", "N -1.595 8.413 16.386", "Ga -3.186 7.773 17.305", "N -3.186 5.820 17.306", "Ga -3.180 5.239 8.044", "N -3.180 3.266 8.178", "Ga -1.588 7.757 9.056", "N -1.588 5.823 9.031", "Ga -1.590 5.186 10.861", "N -1.591 3.231 10.874", "Ga -3.182 2.590 11.796", "N 0.001 5.821 11.789", "Ga -0.001 5.184 13.626", "N -0.001 3.230 13.630", "Ga -1.593 2.590 14.549", "N 1.590 5.821 14.548", "Ga 1.588 5.182 16.385", "N 1.588 3.229 16.386", "Ga -0.004 2.589 17.304", "N -0.003 0.636 17.305", "H 0.003 0.512 6.555", "H -3.180 8.093 7.223", "H 0.004 5.696 6.555", "H 0.003 2.909 7.223", "H -3.180 5.697 6.556", "H -3.180 2.909 7.223", "Ga -0.006 5.181 19.143", "N -0.006 3.228 19.141", "Ga -1.597 2.589 20.059", "N 1.586 5.819 20.062", "Ga 1.583 5.178 21.899", "N 1.582 3.226 21.896", "Ga -0.010 2.587 22.814", "N -0.011 0.633 22.823", "Ga 3.168 5.175 24.661", "N -3.196 8.407 24.650", "Ga -3.188 5.181 19.144", "N -3.189 3.228 19.142", "Ga -1.597 7.772 20.061", "N -1.597 5.819 20.064", "Ga -1.599 5.180 21.903", "N -1.599 3.228 21.895", "Ga -3.187 2.588 22.816", "N -0.005 5.819 22.822", "Ga -0.007 5.179 24.661", "N -0.014 3.227 24.647", "Ga -6.371 5.180 19.143", "N -3.189 8.411 19.142", "Ga -4.781 7.771 20.060", "N -4.781 5.818 20.064", "Ga -4.783 5.179 21.902", "N -1.599 8.410 21.899", "Ga -3.192 7.770 22.814", "N -3.192 5.817 22.823", "Ga -3.193 5.179 24.663", "N -3.185 3.226 24.652", "Ga 1.573 2.588 25.562", "N -4.795 5.820 25.581", "Ga -4.775 5.183 27.416", "N -1.592 8.422 27.378", "Ga -3.187 7.791 28.282", "N -3.190 5.845 28.303", "Ga -3.201 5.186 30.154", "N -3.186 3.237 30.129", "Ga -1.642 7.921 31.147", "N -1.667 5.964 31.058", "Ga -1.597 2.588 25.581", "N 1.584 5.816 25.599", "Ga 1.550 5.176 27.439", "N 1.564 3.223 27.392", "Ga -0.002 2.612 28.364", "N -0.021 0.611 28.414", "Si -3.198 10.364 30.094", "N -3.204 8.595 30.035", "Ga -4.769 7.783 31.127", "N -4.924 5.816 30.844", "Ga -1.597 7.768 25.558", "N -1.598 5.815 25.577", "Ga -1.598 5.178 27.423", "N -1.592 3.217 27.420", "Ga -0.021 7.762 28.324", "N -0.027 5.813 28.370", "Ga -0.023 5.216 30.276", "N 0.021 3.277 30.193", "Ga -1.581 2.575 31.031", "N 1.742 5.795 30.910", "Pt 2.051 5.527 33.044", "Pt 0.581 2.198 34.256", "Pt 2.166 4.255 35.473", "Pt -5.792 6.121 36.672", "Pt -4.210 8.047 37.907", "Pt -1.770 3.039 33.349", "Pt -0.177 4.956 34.358", "Pt -1.848 1.640 35.588", "Pt -0.256 3.542 36.773", "Pt 1.336 5.456 37.959", "Pt -2.349 5.652 33.044", "Pt -1.049 7.731 34.231", "Pt -2.657 4.313 35.508", "Pt -1.085 6.184 36.730", "Pt -2.656 2.871 37.961", "Pt -4.775 4.703 32.694", "Pt -3.446 6.805 35.468", "Pt -1.832 8.787 36.655", "Pt -3.432 5.462 37.945", "Pt -3.531 8.138 33.177", "Pt -5.809 4.763 39.125", "Pt -4.228 6.649 40.386", "Pt -2.634 8.542 41.589", "Pt -4.231 5.243 42.849", "Pt -2.638 7.143 44.045", "Pt -4.254 3.846 45.311", "Pt -2.698 5.725 46.494", "Pt -1.103 7.622 47.716", "Pt -0.251 2.171 39.177", "Pt 1.347 4.061 40.375", "Pt -0.243 0.760 41.589", "Pt 1.348 2.654 42.825", "Pt -3.426 9.732 44.033", "Pt -5.046 6.439 45.301", "Pt -3.494 8.317 46.494", "Pt -5.081 5.030 47.716", "Pt -1.058 4.760 39.202", "Pt 0.535 6.652 40.418", "Pt -1.048 3.355 41.630", "Pt 0.550 5.246 42.849", "Pt -1.036 1.954 44.044", "Pt 0.528 3.846 45.298", "Pt 2.076 5.725 46.494", "Pt 0.489 2.438 47.716", "Pt -1.844 7.350 39.162", "Pt -3.443 4.055 40.403", "Pt -1.849 5.948 41.624", "Pt -0.256 7.837 42.864", "Pt -1.841 4.549 44.053", "Pt -0.274 6.435 45.312", "Pt -1.902 3.133 46.494", "Pt -0.307 5.030 47.716"]}, "notes_on_the_results": {"warnings": ["In r²SCAN a site about halfway to the interior of GaN differs from the like site there by −0.60 eV, so that reference depends on its depth or its neighbours.", "In r²SCAN the segregation energy from GaN changes by +0.79 eV at the lower density, so the main value isn't a lone dopant's."]}, "run_times": ["r²SCAN relaxation in our DFT code, 19 runs (166 atoms): 535 to 1,409 s each on 16 vCPUs (AMD EPYC).", "search of the dopant's sites with the learned potential PET-MAD (166 atoms): 347 s on 16 vCPUs (AMD EPYC).", "r²SCAN single point in our DFT code, 18 runs (166 atoms): 94 to 948 s each on 16 vCPUs (AMD EPYC).", "HSE06 single point in our DFT code, 4 runs (166 atoms): 408 to 1,030 s each on 60 vCPUs (AMD EPYC, Intel Xeon).", "HSE06 single point in our DFT code, 4 runs (166 atoms): 203 to 306 s each on 32 vCPUs (AMD EPYC).", "run in our DFT code that needed a larger machine (166 atoms): 1,016 s on 60 vCPUs (Intel Xeon).", "r²SCAN relaxation in our DFT code, 6 runs (498 atoms): 674 to 2,699 s each on 60 vCPUs (AMD EPYC, Intel Xeon).", "r²SCAN single point in our DFT code, 3 runs (498 atoms): 662 to 1,728 s each on 60 vCPUs (AMD EPYC, Intel Xeon).", "r²SCAN band edges of a bulk crystal in our DFT code, 2 runs (4 atoms): 7 to 9 s each on 16 vCPUs (AMD EPYC).", "HSE06 band edges of a bulk crystal in our DFT code (4 atoms): 11 s on 16 vCPUs (AMD EPYC)."]}